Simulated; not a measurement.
{"formula": "ScHf2Fe3", "space_group": "P4/mmm", "property": "surface energy and work function", "of": {"face": "(0 0 1)", "terminations": ["Sc, with Fe at 1.62 Å beneath it as cut", "Fe, with Hf at 1.48 Å beneath it as cut"]}, "method": {"name": "r²SCAN on a slab", "program": "dft", "known_error": "In our r²SCAN tests, work functions were 0.2 eV too low on average and up to 0.7 (37 faces of 16 crystals), and five elements' mean surface energies within 21% of measurement; compounds' are untested."}, "notes": ["The slab has no spin, so any moment that Fe would take up at the face is left out.", "The surface stress is rough: in our test on one face of a metal, it went from 0.8 to 1.9 N/m with the mesh and the thickness.", "The cut breaks 41.3 Sc–Fe (2.73 Å) and 10.3 Sc–Hf (3.10 Å) bonds per nm², for the two new faces together.", "The slab's two sides differ, so its energy and stress are their means, and any pair of numbers is in the order of the terminations.", "The slab is bare and stoichiometric. A learned potential (PET-OMat) chose its cut and starting positions, from which r²SCAN relaxed it, with its middle held. A reconstruction may have been missed, and no other thickness was tried.", "The values leave out spin–orbit coupling.", "The remaining notes are on the crystal's structure and ground state.", "r²SCAN puts the magnetic metals Cr, Fe and Co too low in energy beside many of their compounds, so one that has been made can seem unstable, most of all where that element is among its competing phases."], "structure": {"cell": {"a": 3.111, "c": 9.35}, "sites": [["Sc", "1a", 0, 0, 0], ["Hf", "2g", 0, 0, 0.331], ["Fe", "1d", 0.5, 0.5, 0.5], ["Fe", "2h", 0.5, 0.5, 0.1732]], "relaxed_in": "r²SCAN", "starting_structure": "a calculated one from the Alexandria database", "slab": {"atoms": 12, "thickness_A": 18.7, "surface_cell": {"a": 3.11, "b": 3.11, "gamma": 90.0}}}, "values": {"mean_surface_energy_J_per_m2": 2.37, "work_function_eV": [3.14, 3.87], "mean_tensile_surface_stress_averaged_over_directions_N_per_m": 0.7, "outer_atoms_move_out_from_slab_middle_A": [{"Sc": -0.07}, {"Fe": -0.16}]}, "ground_state": {"method": "r²SCAN", "program": "dft", "energy_above_hull_meV_per_atom": 156, "magnetic_order": "none"}, "run_times": {"this_property": ["The learned potential PET-OMat, first guess at the structure, which DFT may not use (6 atoms): 21 s on 4 vCPUs (Intel Xeon).", "The learned potential PET-OMat, screening and relaxations of candidate slabs, 3 runs (at most 112 atoms): from 55 s (1 face) to 4.5 min (14 faces) on 16 vCPUs (AMD EPYC), summing to 6.7 min.", "r²SCAN relaxation in a fixed cell, 4 runs (cell with vacuum): from 36 s (12 atoms, 144 k-points, 5 steps) to 3.7 min (30 atoms, 48 k-points, 7 steps) on 16 vCPUs (Intel Xeon), summing to 11 min.", "r²SCAN single point, 4 runs: from 34 s (6 atoms, 2,268 k-points) to 2.2 min (12 atoms, 324 k-points, cell with vacuum) on 4 vCPUs (Intel Xeon), summing to 5.5 min.", "r²SCAN single point, 4 runs: from 26 s (12 atoms, 1,134 k-points) to 3.0 min (30 atoms, 108 k-points, cell with vacuum) on 16 vCPUs (Intel Xeon), summing to 7.5 min.", "Together these used 7.0 vCPU-hours.", "These runs were for 4 cuts of its faces together."]}}